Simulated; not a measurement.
{"formula": "BaRuO3", "space_group": "R-3m", "property": "relaxed structure and ground state", "method": {"name": "PBE", "program": "dft", "in_general": "The crystal is relaxed with density functional theory in a plane-wave PAW code, using PBE, a GGA functional, with spin. DFT starts from a learned potential's guess (PET-MAD or PET-OMat) where that lies near the starting structure, and from the starting structure too where the guess goes far. A few collinear magnetic orders are tried wherever a moment survives, and the relaxation keeps the starting symmetry unless such an order lowers it. All this is at 0 K, for perfectly ordered crystals, without zero-point energy, spin–orbit coupling, a Hubbard U or long-range dispersion forces.", "caveats": ["The ground state's runs didn't search the filling of the open d or f shell, so a state of lower energy, perhaps with a gap, may have been missed."]}, "caution": "Some of these results are doubtful; see the notes after them.", "values": {"volume_Å3_per_atom": 14.09, "density_g_per_cm3": 6.75, "formation_energy_eV_per_atom": -1.808, "band_gap_eV": 0.0, "magnetic_order": "ferrimagnetic", "net_spin_moment_μB_per_formula_unit": 0.02, "largest_atomic_spin_moment_μB": 0.63}, "structure": {"cell": {"a": 5.79, "c": 21.845}, "sites": [["Ba", "3a", 0, 0, 0], ["Ba", "6c", 0, 0, 0.22], ["Ru", "3b", 0, 0, 0.5], ["Ru", "6c", 0, 0, 0.3833], ["O", "9e", 0.5, 0, 0], ["O", "18h", 0.1551, 0.8449, 0.5589]], "relaxed_in": "PBE", "starting_structure": "a calculated one from the Materials Project", "before_relaxation": {"space_group": "R-3m", "cell": {"a": 5.795, "c": 21.589}, "sites": [["Ba", "3a", 0, 0, 0], ["Ba", "6c", 0, 0, 0.2179], ["Ru", "3b", 0, 0, 0.5], ["Ru", "6c", 0, 0, 0.3831], ["O", "9e", 0.5, 0, 0], ["O", "18h", 0.156, 0.844, 0.5585]]}}, "notes_on_the_results": {"notes": ["Relaxed BaRuO₃: space group R-3m, 15 atoms in the primitive cell, 14.09 Å³ per atom, 6.75 g/cm³", "Neighbours: Ba1 has 12 O (6 at 2.90 and 6 at 2.96 Å) [BaO₁₂ cuboctahedron]. Ba2 has 12 O (6 at 2.90, 3 at 2.99 and 3 at 3.03 Å) [BaO₁₂ anticuboctahedron]. Ru1 has 6 O at 2.02 Å [RuO₆ octahedron, angles 84 to 96°]. Ru2 has 6 O at 2.00 Å [RuO₆ octahedron, angles 84 to 93°]. O1 has 2 Ru at 2.00 Å (180° apart) and 4 Ba (2 at 2.90 and 2 at 2.99 Å). O2 has 2 Ru at 2.00 and 2.02 Å (79° apart) and 4 Ba (2 at 2.90, 1 at 2.96 and 1 at 3.03 Å). The shortest Ru–Ru distance is 2.55 Å and Ba–Ru 3.52 Å.", "Formation energy: −1.808 eV per atom, from bcc Ba (space group Im-3m), hcp Ru (space group P6_3/mmc) and O₂ molecules.", "Magnetism: ferrimagnetic, with a net moment of 0.02 μB per formula unit (μ₀M = 0.003 T). Spins are opposed in all of the Ru2–Ru2 pairs at 3.99 Å and in all at 5.10 Å. The pairs that O bridges at over 140° are Ru–O–Ru at 3.99 Å (180°), all opposed. The moments within atomic spheres, whose radii are about 0.4 of each atom's shortest bond and so grow with it, are Ru1 −0.21; Ru2 0.63 and −0.38; O1 0.04; O2 0.03 and −0.07 μB.", "This is the lowest state found from 13 collinear starts. On the structure relaxed from parallel spins, rougher runs with fewer k-points give the states these energies in meV per magnetic atom, by the share of pairs that are opposed: this order (half of Ru1–Ru2 at 2.55 Å and all of Ru2–Ru2 at 3.99 Å), −4.1; all of Ru1–Ru2 at 2.55 Å and none of Ru2–Ru2 at 3.99 Å, 0; all of Ru1–Ru2 at 2.55 Å and 1/3 of Ru2–Ru2 at 3.99 Å (0.3 μB on Ru), +0.9. With each relaxed and with the full k-points, this state lies 6.2 meV per magnetic atom below the state that parallel spins led to. Some spins of a parallel start turned over by themselves, so there is no relaxed parallel state to compare with. The list leaves out the state without moments, which lies at +5.6. The atoms that count as magnetic here are 2/3 of the Ru.", "This order shifts atoms by up to 0.01 Å, which is averaged out in the structure above.", "Band gap (PBE): none, as the valence and conduction bands overlap, by at least 0.08 eV. The density of states at the Fermi level, averaged over about 0.1 eV, is 0.28 per eV per atom. Its spin polarisation is 16%, in favour of the majority spin."]}, "run_times": {"this_calculation": ["PBE single point, 16 runs: from 5 s (15 atoms, 108 k-points, light settings) to 30 s (15 atoms, 108 k-points, spin-polarised, light settings) on 4 vCPUs (AMD EPYC), summing to 3.9 min.", "PBE single point, 5 runs (spin-polarised): from 11 s (30 atoms, 54 k-points, light settings) to 26 s (15 atoms, 500 k-points) on 16 vCPUs, summing to 90 s.", "PBE relaxation, 2 runs (15 atoms, 196 k-points, spin-polarised, 6 steps): 13 to 14 s each on 16 vCPUs.", "PBE single point with band energies, 3 runs (15 atoms, 500 k-points, spin-polarised): from 32 s (bands at 21 k-points) to 45 s (bands at 151 k-points) on 16 vCPUs, summing to 1.9 min.", "Together these used 77 vCPU-minutes."]}}